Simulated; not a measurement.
{"formula": "La4Sb2PSe", "space_group": "P2/m", "property": "plasma frequency and Fermi velocity", "method": {"name": "r²SCAN+rVV10", "program": "The DFT code and BoltzTraP2 26.3.1", "known_error": "In our tests on 28 metals, its plasma frequencies missed the measured ones by 13% in the median and were mostly too high, most of all in the magnets Fe and FeSn, at 1.7 and 2.6 times the measured."}, "notes": ["BoltzTraP2 interpolated the bands from 638 irreducible k-points. The sums over the Fermi surface are at 300 K, without spin–orbit coupling. The plasma frequency is Drude's, unscreened. All electrons are taken to have one mean free path λ, which isn't calculated. Correlations that make electrons heavier are left out."], "structure": {"cell": {"a": 7.71, "b": 4.449, "c": 7.71, "beta": 109.31}, "sites": [["La", "2m", 0.2383, 0, 0.7332], ["La", "2n", 0.2471, 0.5, 0.2626], ["Sb", "1a", 0, 0, 0], ["Sb", "1e", 0.5, 0.5, 0], ["P", "1f", 0, 0.5, 0.5], ["Se", "1g", 0.5, 0, 0.5]], "relaxed_in": "r²SCAN+rVV10", "starting_structure": "a calculated one from the Alexandria database"}, "values": {"plasma_frequency_eV": 3.15, "rms_fermi_velocity_1e5_m_per_s": 6.45, "resistivity_times_mean_free_path_1e-16_ohm_m2": 32.1, "lowest_plasma_frequency_eV": 3.1, "highest_plasma_frequency_eV": 3.19, "resistivity_times_mean_free_path_along_best_axis_1e-16_ohm_m2": 31.4, "resistivity_times_mean_free_path_along_worst_axis_1e-16_ohm_m2": 33.4}, "ground_state": {"method": "r²SCAN+rVV10", "program": "dft", "energy_above_hull_meV_per_atom": 31, "magnetic_order": "none"}, "notes_on_the_results": {"notes": ["The plasma frequency is 3.19 eV along b, 3.15 at 11° from [101] and 3.10 at 11° from [10−1], with a root mean square of 3.15. On their own k-mesh, these sums have 0.28 states per eV and atom at the Fermi level.", "The resistivity times λ is 31.4 × 10⁻¹⁶ Ω m² along b, 31.6 at 14° from [101] and 33.4 at 14° from [10−1], with a harmonic mean of 32.1."]}, "run_times": {"this_property": ["r²SCAN+rVV10 single point with band energies, 5 runs (8 atoms, 200 k-points): from 11 s (bands at 241 k-points) to 26 s (bands at 638 k-points) on 16 vCPUs (AMD EPYC), summing to 88 s.", "BoltzTraP2, band interpolation and Boltzmann transport, 3 runs (8 atoms, 2 bands): from 3 s (91 irreducible k-points) to 4 s (638 irreducible k-points) on 4 vCPUs (AMD EPYC), summing to 10 s.", "Together these used 24 vCPU-minutes."]}}